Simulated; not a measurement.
{"formula": "YSi3N5", "space_group": "P2_12_12_1", "property": "point defect", "of": {"defect": "Y vacancy"}, "method": {"name": "HSE06 supercell at one k-point, with the atoms held where r²SCAN left them after a search in PBEsol, and corrected for its size", "program": "VASP 6.6.1, with our DFT code for the band gap and the permittivities, and pydefect 0.10.1 for the correction", "known_error": "This sort of defect wasn't checked systematically, but donors' levels deeper than 0.1 eV were 0.3 eV from measured ones on average, and anion vacancies' 0.5 eV; it binds localised holes less deeply than our study in r²SCAN, by up to 2 eV in the widest gaps."}, "notes": ["Charges from +3 to −3 were calculated, in a supercell of 72 atoms whose images lie 9.1 Å apart. There, at one mean-value k-point, away from Γ, VASP relaxed 44 defect structures with PBEsol, and then, with r²SCAN, the best at each charge that the defect held. A relaxation stops, often at its first step in the second functional, once it is predicted to gain under 4 meV more in the first or 8 meV in the second, and that gain is counted. One that runs out of steps may have up to 50 meV left. The size correction (after Kumagai and Oba) uses a static permittivity of 12.4 to 17.3 by axis.", "Only the nearest neighbours are listed, so longer bonds may be left out.", "The remaining notes are on the crystal's structure and ground state.", "The gap in r²SCAN is typically 20 to 30% too narrow, by our tests."], "caution": "Some of these results are doubtful; see the notes after them.", "structure": {"cell": {"a": 4.715, "b": 7.74, "c": 11.158}, "sites": [["Y", "4a", 0.0034, 0.0536, 0.3201], ["Si", "4a", 0.0039, 0.7914, 0.5824], ["Si", "4a", 0.0318, 0.6626, 0.8354], ["Si", "4a", 0.0412, 0.9634, 0.0399], ["N", "4a", 0.0782, 0.8431, 0.9163], ["N", "4a", 0.1812, 0.8819, 0.1693], ["N", "4a", 0.183, 0.7045, 0.6994], ["N", "4a", 0.2048, 0.4782, 0.9002], ["N", "4a", 0.2275, 0.1452, 0.9839]], "relaxed_in": "r²SCAN", "starting_structure": "a guess, made by putting other elements into another crystal's structure, and relaxing or resizing it with learned potentials"}, "values": {"host_band_gap_eV": 5.14, "stable_charges": null, "transition_levels": [{"charges": "+3/+1", "above_valence_band_eV": null, "below_conduction_band_eV": null}, {"charges": "+1/-2", "above_valence_band_eV": null, "below_conduction_band_eV": null}, {"charges": "-2/-3", "above_valence_band_eV": 1.74, "below_conduction_band_eV": 3.41}]}, "ground_state": {"method": "r²SCAN", "program": "our DFT code", "energy_above_hull_meV_per_atom": 31, "magnetic_order": "none"}, "notes_on_the_results": {"notes": ["VASP then ran HSE06 on five of the defect's structures and on the perfect cell, with the atoms held. Those are the states that were stable in r²SCAN or might become so, and the hybrid hasn't tested any other charge. The valence-band top is the perfect cell's highest level, moved by r²SCAN's step from its k-point to the true top, and the gap of 5.1 eV is HSE06's by our DFT code.", "As the Fermi level rises through the gap, the defect's charge seems to go from +3 to +1, then −2, then −3. (+3/+1) isn't settled: at a charge of +2, its electron might trap itself in so polar a crystal, and no distortion that would trap it was calculated. Whatever that state's energy, the charges +3 and +1 cross 0.55 eV above the valence-band top and 4.60 eV below the conduction-band bottom. The charge of +1 may not be stable at all, since the state at a charge of +2 may lie lower. (+1/−2) isn't settled: at a charge of 0, a further hole may well be held like the one before it, but this method can't show by how much. The charge of +1 may not be stable at all, since the state at a charge of −1 may lie lower. (−2/−3) lies 1.74 eV above the valence-band top and 3.41 eV below the conduction-band bottom.", "Counting from the valence-band top, the study from r²SCAN's energies, in the same gap, has (+3/+1) unsettled at 0.67 eV; (+1/−2) unsettled at 1.01 eV; (−2/−3) at 2.05 eV. That study's energy at a charge of −2 isn't plain r²SCAN's, whose self-interaction tends to spread a carrier. The trapped hole's energy is taken from its orbital, as calculated in the same structure without that carrier. Not all of that study's levels are settled.", "At a charge of −3, its 6 nearest N (at first 2.30 to 2.74 Å away) move by 0.1 to 0.5 Å outwards. At a charge of −2, with one unpaired electron and 60% of the atoms' spin on one N, its 6 nearest N (at first 2.30 to 2.74 Å away) move by 0.1 to 0.5 Å outwards. At a charge of +1, one N atom nearby moves 1.0 Å away from the site, and then has 1 N at 1.54 Å and 2 Si at 1.74 to 1.78 Å, while 3 other N atoms move 0.9 to 1.0 Å, and 4 atoms have between them formed 2 N–N bonds of 1.54 to 1.58 Å. At a charge of +3, one N atom nearby moves 2.6 Å, into the empty site, and then has 1 N at 1.12 Å.", "At a charge of +3, HSE06 leaves a force of 1.4 eV/Å, net of any in the perfect cell, on an atom, so that state might gain up to some tenths of an eV by relaxing. With self-interaction taken out, the study in r²SCAN traps a hole 2.05 eV from the valence-band top, at a charge of −2. Methods can differ by half an eV or more on such a carrier, even on one structure.", "At a charge of 0 at least one starting structure didn't settle, or rearranged the whole cell, and is left out. At a charge of −1 or above, the vacancy's holes can bond the anions around it in many ways. So further starting structures brought those anions together, or moved one towards the empty site. The most promising new structures, if any, were also relaxed in r²SCAN, and count where it finds them clearly lower. A still lower one isn't ruled out.", "These further numbers aren't settled. By HSE06's own states, at +3, +1, −2 and −3, (+1/−2) lies 1.19 eV above the valence-band top.", "HSE06 often makes so wide a gap too narrow, by a few tenths of an eV or, in the widest, by over 2 eV, so levels may lie further from one edge or both than is given, and one just inside the true gap may be missed."]}, "run_times": {"this_property": ["Our DFT code, r²SCAN single point (36 atoms, 30 k-points): 22 s on 4 vCPUs (AMD EPYC).", "Our DFT code, HSE06 single point with band energies (36 atoms, 18 k-points, bands at 6 k-points): 3.4 min on 16 vCPUs (AMD EPYC).", "Our DFT code, r²SCAN single point with band energies (36 atoms, 72 k-points, bands at 4 k-points): 16 s on 16 vCPUs (AMD EPYC).", "Our DFT code, r²SCAN DFPT Γ-point phonons, permittivity and Born charges with their ground state (36 atoms, 30 k-points, further k-points of its own for the field's response): 2.4 min on 16 vCPUs (AMD EPYC).", "pydefect, finite-size charge corrections, 64 runs: 2 to 7 s each on 4 vCPUs, summing to 2.7 min.", "Its runs, timed or not, include those on the perfect crystal, and the semilocal search for the defect's structures."]}}